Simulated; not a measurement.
{"formula": "Rb2LiLuF6", "space_group": "Fm-3m", "property": "band gap", "method": {"name": "HSE06, without phonons or spin–orbit coupling, but for the values that name the coupling", "program": "dft"}, "notes": ["The change that spin–orbit coupling makes to the gap is from HSE06 made self-consistent with it.", "The remaining notes are on the crystal's structure and ground state.", "r²SCAN puts Lu's filled 4f levels above fluorine's 2p band, so a fluoride's gap can be too narrow in r²SCAN. In our tests two Lu fluorides' gaps lay 1.2 to 1.3 eV under those with Y in place of Lu, against 0.2 to 0.3 in HSE06."], "values": {"band_gap_eV": 9.21, "gap_type": "direct", "valence_top_at": "Γ", "conduction_bottom_at": "Γ", "least_direct_gap_eV": 9.21, "band_gap_with_spin_orbit_eV": 9.06, "least_direct_gap_with_spin_orbit_eV": 9.06}, "structure": {"cell": {"a": 8.466}, "sites": [["Rb", "8c", 0.25, 0.25, 0.25], ["Li", "4a", 0, 0, 0], ["Lu", "4b", 0.5, 0.5, 0.5], ["F", "24e", 0.2485, 0, 0]], "relaxed_in": "r²SCAN", "starting_structure": "a guess, made by putting other elements into another crystal's structure, and relaxing or resizing it with learned potentials"}, "ground_state": {"method": "r²SCAN", "program": "dft", "energy_above_hull_meV_per_atom": 13, "band_gap_eV": 7.15, "magnetic_order": "none"}, "notes_on_the_results": {"on_the_method": {"known_error": "In our tests on 19 halides to which it gave over 6 eV, HSE06 was 2 eV narrower than the measured gap on average."}}, "run_times": {"this_property": ["HSE06 single point with band energies (10 atoms, 4×4×4 k-mesh, bands at 1 k-point): 9 s on 16 vCPUs (Intel Xeon).", "r²SCAN+SOC single point with band energies (10 atoms, 4×4×4 k-mesh, with a search for the band edges over many further k-points): 5 s on 16 vCPUs (AMD EPYC).", "HSE06+SOC single point (10 atoms, 4×4×4 k-mesh): 30 s on 16 vCPUs (AMD EPYC).", "Together these used 12 vCPU-minutes."]}}